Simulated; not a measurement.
{"material": "amorphous SiO₂/largely crystalline HfO₂ with an oxide layer of 50% La and 50% Zr", "family": "dipole layers between amorphous silica and largely crystalline hafnia", "design": {"dopant": "Zr", "codopant": "La", "share": 50}, "added_cations_1e14_per_cm2": {"La": 3.63, "Zr": 3.63}, "method": "Learned potentials made this structure. NEP89 quenched the two films, and PET-MAD relaxed them, and then, with every mass set to 25 u, melted the middle of the stack at 5000 K, held it at 3200 K for 4.5 ps, cooled it to 1400 K in 9 ps and then to 100 K, and relaxed it. r²SCAN at 500 eV (PAW, Γ point, dipole correction) then relaxed it for up to 12 steps, towards 0.12 eV/Å. Atoms tagged 0 stayed where the potentials put them, and those tagged 2 moved as one body. The undoped stacks' and crystalline oxides' values were calculated beforehand in the DFT code, with the same PAW files. A threshold shift is the vacuum step of a blank, which is the same stack with a layer of HfO₂, less this stack's.", "check_against_measurements": "This method missed its check: for six elements, differences between mean shifts were 0.32 V off, where 0.25 was allowed and predicting no change gives 0.44. That supports a large change's direction, and not its size. The other quantities are unchecked. No measured shift was compared for Zr.", "limits": "There is no silicon channel, gate metal or fixed charge, and the layer was put at the interface by hand. The potentials have no explicit long-range electrostatics. PET-MAD's energies favour large dipoles more than r²SCAN's do, so it probably exaggerates differences between layers. The slab's free faces can set its gap. The melt's height is fixed by an assumed volume for each oxide, which the added thickness mostly repeats.", "note": "This is one small glass. Its step scatters from glass to glass by 0.6 to 1.2 V, depending on the layer, so only the mean of many is a prediction. A state's shares are as the DFT code divides it among the atoms, and another division would give other shares.", "zero_of_the_shifts": "The blank only adds HfO₂ to HfO₂, which should shift nothing, yet its vacuum step lies 0.26 ± 0.05 V from that of the stack with no layer, for an unknown cause. So the zero of these shifts is unsure by about that much, and those from the blank were mostly more negative than the measured ones.", "threshold_shift_of_all_cells_V": {"mean": -0.437, "standard_error": 0.067, "cells": 128, "mean_from_the_stack_with_no_layer": -0.173}, "r2SCAN": {"vacuum_step_hafnia_less_silica_eV": -1.471, "slab_gap_eV": 4.287, "highest_filled_state_shares": {"O": 0.93, "Si": 0.01, "Hf": 0.02, "Zr": 0.04, "La": 0.01}, "lowest_empty_state_shares": {"O": 0.39, "Si": 0.0, "Hf": 0.61, "Zr": 0.0, "La": 0.0}, "threshold_shift_V": -0.117, "largest_force_left_eV_per_angstrom": 1.023, "dopants": {"La": {"effective_coordination_number": 4.71, "oxygen_bond_angstrom": 2.351, "share_of_its_oxygens_on_Si": 0.38, "share_of_its_oxygens_on_Hf": 0.44}, "Zr": {"effective_coordination_number": 5.61, "oxygen_bond_angstrom": 2.078, "share_of_its_oxygens_on_Si": 0.3, "share_of_its_oxygens_on_Hf": 0.65}}, "Si_O_Si_bridges": 42, "oxygens_on_one_Si": 12, "O_O_bonds": 0}, "structure_from_the_learned_potentials": {"cell_angstrom": [10.5, 10.5, 29.0], "elements": "O Si O O Si O O O O O O O Si Si O O Si Si O O Si O O O O O O Si Si O Si Si O Si Si Si O Si O O O Si Si O O O O O Si Si O O Si Si O O O O O O Si O O O O Si O O O O Si O O O O Hf O O Hf O O O O O O O Hf O O O O O O Hf O O O O Hf O O O Hf Hf O O Hf Hf O O O O O O O O Hf O Hf O Hf Hf O Hf O Hf O Hf O Hf Hf O Hf O O Hf O Hf Hf O O Hf O Hf Zr O O O Zr O La O O La O O La O O O Zr O Zr O La O", "tags": "1110101000100111000001001001111110110001010111110001001000010100101100101222221122111122212121221122121111222111111212221222212121112121222112111111111111111111111111", "positions_angstrom": [[1.859, 5.423, 9.748], [1.757, 6.491, 10.953], [10.258, 1.576, 10.765], [10.174, 3.996, 5.22], [7.624, 9.372, 12.521], [6.128, 1.006, 5.698], [5.473, 1.537, 10.031], [4.032, 7.667, 8.321], [0.287, 7.834, 7.536], [8.171, 8.088, 7.886], [10.44, 9.593, 14.945], [9.475, 1.37, 5.611], [5.433, 10.312, 6.592], [2.8, 4.167, 9.388], [9.855, 8.739, 9.914], [8.134, 0.267, 11.93], [9.619, 8.668, 8.286], [2.504, 10.096, 6.854], [2.319, 4.42, 5.598], [2.261, 8.677, 6.052], [0.765, 8.012, 5.992], [7.092, 6.84, 9.998], [1.303, 0.606, 6.481], [10.314, 9.224, 5.381], [8.894, 8.371, 12.404], [5.412, 8.695, 6.275], [7.575, 3.194, 5.522], [8.485, 3.241, 13.734], [1.036, 10.004, 13.819], [4.68, 6.556, 14.556], [6.42, 6.972, 11.427], [8.673, 1.565, 11.121], [10.144, 4.026, 9.821], [4.936, 7.294, 7.017], [4.082, 5.137, 11.896], [0.628, 2.967, 10.636], [6.409, 2.52, 7.824], [6.594, 1.3, 8.886], [6.242, 6.45, 7.464], [1.922, 2.778, 9.506], [8.523, 5.543, 8.444], [10.233, 8.444, 11.486], [10.264, 0.127, 6.265], [8.009, 1.433, 9.641], [1.392, 3.262, 11.975], [3.994, 9.527, 10.626], [4.879, 6.485, 11.34], [6.416, 8.609, 11.686], [9.132, 2.937, 5.928], [0.816, 5.0, 5.852], [6.099, 10.469, 8.075], [0.327, 6.928, 11.571], [6.217, 2.586, 6.199], [9.75, 4.507, 8.318], [2.664, 5.928, 12.183], [9.269, 3.171, 7.533], [0.504, 5.069, 7.45], [4.152, 6.164, 6.141], [0.719, 6.55, 5.288], [2.208, 7.849, 10.22], [3.755, 4.588, 6.371], [3.923, 4.114, 10.591], [2.544, 9.824, 8.446], [3.454, 4.271, 7.935], [0.676, 9.568, 12.256], [7.463, 6.754, 8.457], [4.777, 4.33, 13.085], [8.38, 2.827, 12.131], [3.888, 0.28, 6.451], [4.923, 3.544, 5.873], [3.305, 8.718, 9.414], [9.679, 10.195, 7.728], [6.573, 0.512, 19.688], [2.712, 2.335, 21.76], [10.486, 2.326, 21.954], [4.116, 7.576, 22.25], [2.744, 0.578, 23.711], [7.996, 0.578, 23.711], [5.185, 4.129, 18.336], [4.391, 0.636, 13.162], [10.48, 5.823, 21.959], [7.99, 4.077, 23.726], [3.807, 2.353, 18.046], [3.878, 4.063, 20.101], [5.353, 0.455, 16.293], [9.164, 4.064, 20.076], [9.363, 4.073, 22.25], [2.74, 4.075, 23.72], [0.305, 0.572, 23.77], [3.904, 9.474, 18.366], [2.703, 5.821, 21.763], [1.341, 0.67, 19.76], [7.953, 5.821, 21.765], [2.463, 5.821, 19.697], [7.962, 2.337, 21.764], [10.486, 9.321, 21.951], [6.456, 8.742, 18.153], [8.866, 9.814, 17.905], [1.454, 2.326, 23.342], [7.992, 7.574, 23.715], [8.621, 7.546, 20.035], [5.551, 7.581, 23.78], [2.365, 9.304, 19.596], [7.863, 5.697, 19.573], [6.935, 9.49, 13.964], [6.126, 6.054, 18.502], [4.116, 4.077, 22.25], [6.704, 2.329, 23.347], [5.232, 9.326, 21.958], [6.944, 3.22, 14.35], [1.436, 7.474, 19.59], [9.875, 7.667, 16.439], [9.146, 0.515, 20.129], [1.378, 4.063, 19.315], [1.361, 6.313, 15.526], [0.301, 7.574, 23.775], [3.347, 5.62, 15.762], [5.556, 0.577, 23.772], [9.368, 7.572, 22.247], [5.549, 4.077, 23.779], [5.106, 0.697, 18.212], [4.122, 0.579, 22.246], [2.74, 7.574, 23.717], [6.7, 5.826, 23.35], [5.237, 2.33, 21.957], [2.644, 2.308, 19.666], [5.229, 5.829, 21.964], [7.842, 9.393, 19.58], [2.71, 9.325, 21.762], [10.218, 3.778, 18.197], [4.755, 7.603, 18.133], [6.62, 4.056, 19.887], [1.452, 9.322, 23.342], [9.052, 2.188, 18.2], [7.962, 9.324, 21.763], [7.642, 2.285, 19.653], [0.298, 4.073, 23.776], [9.373, 0.574, 22.245], [6.702, 9.326, 23.344], [3.876, 0.731, 20.141], [8.962, 5.358, 17.848], [1.448, 5.821, 23.346], [3.96, 7.444, 20.013], [0.967, 2.569, 15.234], [10.411, 0.514, 18.308], [3.374, 7.633, 16.609], [6.319, 2.44, 18.058], [2.268, 8.998, 14.307], [9.518, 5.833, 15.794], [1.224, 9.481, 17.805], [4.44, 8.913, 13.277], [9.608, 2.344, 14.46], [7.533, 6.563, 15.631], [4.816, 2.196, 14.884], [0.903, 1.956, 17.21], [8.806, 4.82, 14.109], [3.619, 1.375, 11.098], [2.646, 3.685, 15.232], [5.151, 4.478, 16.21], [7.001, 6.228, 12.703], [6.401, 5.345, 14.41], [0.054, 4.164, 16.273], [1.326, 8.268, 16.08], [1.561, 1.011, 14.077], [7.923, 8.916, 15.991], [3.524, 5.562, 17.963]]}, "structure_after_r2SCAN": {"cell_angstrom": [10.5, 10.5, 29.0], "elements": "O Si O O Si O O O O O O O Si Si O O Si Si O O Si O O O O O O Si Si O Si Si O Si Si Si O Si O O O Si Si O O O O O Si Si O O Si Si O O O O O O Si O O O O Si O O O O Si O O O O Hf O O Hf O O O O O O O Hf O O O O O O Hf O O O O Hf O O O Hf Hf O O Hf Hf O O O O O O O O Hf O Hf O Hf Hf O Hf O Hf O Hf O Hf Hf O Hf O O Hf O Hf Hf O O Hf O Hf Zr O O O Zr O La O O La O O La O O O Zr O Zr O La O", "tags": "1110101000100111000001001001111110110001010111110001001000010100101100101222221122111122212121221122121111222111111212221222212121112121222112111111111111111111111111", "positions_angstrom": [[1.912, 5.471, 9.712], [1.733, 6.538, 10.905], [10.442, 1.534, 10.564], [10.174, 3.996, 5.22], [7.708, 9.456, 12.382], [6.128, 1.006, 5.698], [5.651, 1.562, 10.138], [4.032, 7.667, 8.321], [0.287, 7.834, 7.536], [8.171, 8.088, 7.886], [10.841, 9.782, 14.868], [9.475, 1.37, 5.611], [5.433, 10.312, 6.592], [2.892, 4.23, 9.423], [9.781, 8.656, 9.893], [8.345, 0.096, 11.495], [9.619, 8.668, 8.286], [2.504, 10.096, 6.854], [2.319, 4.42, 5.598], [2.261, 8.677, 6.052], [0.765, 8.012, 5.992], [7.04, 6.951, 9.962], [1.303, 0.606, 6.481], [10.314, 9.224, 5.381], [8.858, 8.281, 12.433], [5.412, 8.695, 6.275], [7.575, 3.194, 5.522], [8.591, 2.944, 13.245], [1.208, 9.91, 13.503], [5.367, 6.607, 14.897], [6.4, 7.048, 11.397], [8.825, 1.432, 10.742], [10.206, 4.055, 9.816], [4.936, 7.294, 7.017], [4.081, 5.331, 11.847], [0.64, 3.004, 10.658], [6.409, 2.52, 7.824], [6.594, 1.3, 8.886], [6.242, 6.45, 7.464], [2.048, 2.858, 9.749], [8.523, 5.543, 8.444], [10.145, 8.339, 11.432], [10.264, 0.127, 6.265], [8.156, 1.302, 9.298], [1.091, 3.33, 12.163], [4.165, 9.488, 10.435], [4.826, 6.687, 11.348], [6.41, 8.633, 11.799], [9.132, 2.937, 5.928], [0.816, 5.0, 5.852], [6.099, 10.469, 8.075], [0.265, 6.838, 11.502], [6.217, 2.586, 6.199], [9.75, 4.507, 8.318], [2.606, 5.956, 12.146], [9.269, 3.171, 7.533], [0.504, 5.069, 7.45], [4.152, 6.164, 6.141], [0.719, 6.55, 5.288], [2.184, 7.918, 10.234], [3.755, 4.588, 6.371], [4.044, 4.273, 10.597], [2.544, 9.824, 8.446], [3.454, 4.271, 7.935], [0.57, 9.497, 12.065], [7.463, 6.754, 8.457], [4.652, 4.706, 13.2], [8.398, 2.711, 11.637], [3.888, 0.28, 6.451], [4.923, 3.544, 5.873], [3.308, 8.695, 9.366], [9.679, 10.195, 7.728], [6.838, -0.02, 19.043], [2.953, 1.792, 21.014], [10.728, 1.784, 21.209], [4.358, 7.034, 21.504], [2.986, 0.035, 22.965], [8.237, 0.036, 22.966], [5.465, 3.626, 17.742], [4.64, 0.555, 13.011], [10.721, 5.28, 21.214], [8.231, 3.535, 22.98], [4.07, 1.834, 17.327], [4.133, 3.541, 19.378], [5.218, -0.313, 15.73], [9.438, 3.486, 19.337], [9.604, 3.531, 21.505], [2.982, 3.532, 22.975], [0.547, 0.029, 23.024], [4.174, 8.883, 17.819], [2.945, 5.278, 21.017], [1.565, 0.19, 18.947], [8.195, 5.278, 21.019], [2.721, 5.344, 18.984], [8.204, 1.794, 21.019], [10.728, 8.779, 21.206], [6.704, 8.261, 17.511], [9.114, 9.322, 17.199], [1.695, 1.783, 22.597], [8.234, 7.032, 22.97], [8.917, 7.026, 19.319], [5.793, 7.038, 23.034], [2.554, 8.776, 18.914], [8.181, 5.177, 18.848], [7.228, 9.864, 13.834], [6.413, 5.549, 17.894], [4.358, 3.535, 21.504], [6.946, 1.786, 22.602], [5.474, 8.783, 21.213], [7.078, 2.963, 13.874], [1.639, 6.95, 18.928], [10.135, 7.349, 15.53], [9.407, 0.021, 19.382], [1.644, 3.583, 18.638], [1.629, 5.862, 14.911], [0.543, 7.032, 23.029], [3.614, 5.237, 15.138], [5.797, 0.035, 23.027], [9.609, 7.03, 21.502], [5.79, 3.535, 23.033], [5.307, 0.116, 17.689], [4.363, 0.037, 21.501], [2.982, 7.031, 22.972], [6.941, 5.284, 22.605], [5.479, 1.787, 21.212], [2.814, 1.819, 18.878], [5.471, 5.286, 21.218], [8.145, 8.891, 18.882], [2.952, 8.782, 21.016], [10.535, 3.224, 17.461], [5.038, 7.07, 17.357], [6.937, 3.496, 19.158], [1.694, 8.779, 22.597], [9.285, 1.691, 17.392], [8.204, 8.782, 21.017], [7.944, 1.728, 18.892], [0.54, 3.53, 23.031], [9.614, 0.031, 21.499], [6.944, 8.783, 22.599], [4.097, 0.246, 19.412], [9.418, 4.946, 17.218], [1.69, 5.279, 22.601], [4.224, 6.839, 19.294], [1.172, 2.501, 14.15], [10.724, 0.058, 17.354], [3.409, 7.282, 16.05], [6.533, 1.856, 17.315], [2.382, 8.772, 13.767], [9.874, 5.425, 15.182], [1.464, 8.93, 17.191], [4.735, 8.948, 13.734], [9.702, 1.956, 13.839], [7.919, 6.077, 15.351], [5.104, 1.888, 14.783], [1.22, 1.63, 16.566], [8.993, 4.514, 13.564], [3.745, 1.191, 11.09], [2.953, 3.318, 14.698], [5.468, 4.062, 15.693], [7.062, 6.103, 12.483], [6.703, 5.076, 14.16], [0.323, 3.722, 15.554], [1.565, 7.878, 15.465], [1.925, 0.852, 13.311], [8.082, 8.407, 15.451], [3.799, 5.104, 17.246]]}, "run_times": ["melt and quench of 2 cells with the learned potential PET-MAD, 64 runs (166 atoms): 2,901 to 5,282 s each on 4 vCPUs (AMD EPYC, Intel Xeon).", "r²SCAN relaxation, 128 runs (166 atoms): 140 to 1,942 s each on 16 vCPUs (AMD EPYC, Intel Xeon).", "HSE06 single point, 4 runs (166 atoms): 425 to 568 s each on 16 vCPUs (AMD EPYC)."]}